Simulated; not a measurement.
{"formula": "Pt5Cu", "space_group": "C2/m", "property": "Bader charges", "method": {"name": "r²SCAN, with Bader's analysis of the density", "program": "our DFT code", "known_error": "In our tests on over 100 crystals, our DFT code's and VASP's mean charges of an element differed by 0.01 e in the median, and by about 0.3 e at most, in perchlorates, where our DFT code's match a calculation with all the electrons."}, "notes": ["Sites are numbered by element in the order of the structure's list, and are given only where an element's atoms differ by 0.05 e or more.", "A Bader charge is not an oxidation state: in a salt it's usually smaller, and in an alloy it also counts how the atoms share the space.", "Our own script averages the atoms' charges, and gives any maximum of the density on a bond between two like atoms of a non-metal or metalloid to those atoms.", "Electrons between the atoms, as in an electride, count as an atom's unless the density has a maximum there.", "The values leave out spin–orbit coupling."], "caution": "The crystal's structure or ground state is in some doubt; see the notes after the results.", "structure": {"cell": {"a": 12.004, "b": 2.754, "c": 5.492, "beta": 103.05}, "sites": [["Pt", "2a", 0, 0, 0], ["Pt", "4i", 0.3345, 0, 0.6654], ["Pt", "4i", 0.3392, 0, 0.174], ["Cu", "2c", 0, 0, 0.5]], "relaxed_in": "r²SCAN", "starting_structure": "a calculated one from the Alexandria database"}, "values": {"mean_charges_e": {"Pt": -0.09, "Cu": 0.45}, "charges_of_unlike_sites_e": {"Pt1": -0.05, "Pt2": -0.1, "Pt3": -0.1}, "mean_basin_volumes_Å3": {"Pt": 15.6, "Cu": 10.3}}, "ground_state": {"method": "r²SCAN", "program": "our DFT code", "energy_above_hull_meV_per_atom": 23, "magnetic_order": "none"}, "notes_on_the_results": {"notes": ["The remaining notes are on the crystal's structure and ground state.", "Another structure of this formula, one from Alexandria in space group Cmmm, lies 17 meV per atom below the crystal."]}, "run_times": {"this_property": ["Our DFT code, r²SCAN single point with Bader charges (6 atoms, 972 k-points): 38 s on 4 vCPUs (AMD EPYC)."]}}